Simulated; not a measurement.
{"film": "amorphous In–Ga–Zn oxide (In:Ga:Zn = 1:3:2)", "defect": "one added H", "method": "Plane-wave PAW DFT in VASP 6.6.1, with the potentials In_d, Ga_d_GW, Zn, O and H, at 450 eV, in a periodic amorphous cell of about 72 metal atoms, made self-consistent at the one k-point (¼, ¼, ¼). Each run begins with a rough one in PBEsol, which in a charged cell gives a BRMIX warning, as it starts from neutral atoms. Every run is a single point at a structure that r²SCAN relaxed in our DFT code, in a cell that a learned potential had quenched. A defect's structure is a minimum from a search about one site. It needn't be the lowest there, nor its charge the stable one. The cell has one defect for about 100 O, and a uniform background cancels any charge. Its O are matched to the perfect film's by the least movement, which also names any vacant site, and a distance from the defect is from the nearest of that site and its H. The O K edge is the absorption of X-rays by one O's 1s electron, in the dipole approximation, as the mean of three polarisations. The cell is made self-consistent, without spin, with a whole 1s electron or half of one taken from that O and from the cell, in the meta-GGA r²SCAN or LAK. With that density held, the empty levels are found at four special k-points. A line's energy is its level, plus the cost in total energy of the whole hole in the same functional, plus one constant for each method, which puts crystalline ZnO's highest peak at 537.6 eV, the median of seven published spectra, which span 1.1 eV. Lines are Gaussians, 1 eV wide at half height, and there are no vibrations or excitations of a second electron. Everything is for 528 to 548 eV. The edge is where the cross-section first reaches 0.25 Mb, the mean energy is weighted by it, and a peak is a maximum that stands out by 3% of the highest. An initial-state shift is the depth of r²SCAN's 1s level with no hole, less the mean in the perfect cell. For that, the levels of the half of the atoms that lie furthest from the defect are aligned with the perfect cell's. The O is the hydroxyl's, or at a vacancy the one within 4 Å whose level the vacancy changes most, up or down. It's compared with the O at the same site of the perfect film. A film's spectrum would be the mean over all its O. The initial-state shifts aren't corrected for the charged defect's periodic images or background. In, Ga and Zn count as bonded to O within 2.65, 2.35 and 2.5 Å, and to H within 2.45, 2.2 and 2.25, and H to O within 1.3.", "film's_making": "The film is modelled by 8 cubic, periodic and stoichiometric cells of 168 atoms, with no surface and no hydrogen of their own. A learned potential cooled each from a melt, at 10 K/ps from 1,900 to 700 K, at no pressure. r²SCAN relaxed the cells to zero pressure, though a cube keeps a shear stress of about 1 GPa, and aged them: it put a vacancy (neutral, and +2) or a proton at each O, or a hydride beside each metal atom, relaxed, undid that and relaxed again, and kept any form that was over 0.04 eV lower with no O–O or metal–metal bond. A wider search can still find lower ones. A sputtered or ALD film isn't made so, and its structure may differ.", "known_errors": "At three sites in r²SCAN with a whole hole, a 3×3×3 mesh in place of the four k-points changed the cross-section by 1% on average, and moved the edge and peaks by at most 0.1 eV, though a faint peak can come or go. No larger cell was tried, and no second code has repeated a spectrum.", "lab_check": "Six measured peaks of crystalline β-Ga₂O₃, In₂O₃ and Mg(OH)₂ were compared with our nearest ones. On the scale that we had fixed beforehand, from the highest peaks of ZnO and MgO, r²SCAN's with a whole hole were 1.0 eV off on average, or 30% of the peaks' spacing, which misses our bar of 15%. That matched different peaks of MgO, so after seeing the spectra we set the scale here on ZnO alone. On it the miss is 0.5 eV (15%) with a whole hole in either functional, which is no fresh test. Half a hole does as well on the oxides, but gives no separate first peak in the hydroxide. The heights weren't checked, and we found no measured spectrum of a film like these or of a defect.", "series": "O K edges: added H atoms in amorphous In–Ga–Zn oxide (In:Ga:Zn = 1:3:2)", "cell": {"name": "cell 7, site 80", "atoms_with_no_defect": "In12 Ga36 Zn24 O96", "side_Å": 12.93, "film's_density_g/cm³": 5.48}, "charge": "+1", "hydrogen_is": "a hydroxyl", "atoms_within_4_Å_of_the_defect_or_described_below,_by_their_numbers_in_this_cell,_xyz_in_Å": "H 168: 0.00 0.00 0.00; O 86: 0.69 0.73 0.07; O 113: -1.17 -1.12 0.29; Ga 23: -0.13 2.39 0.37; In 6: 2.32 0.36 -1.27; In 9: -0.48 -1.29 2.31; O 80: 2.27 -1.65 -0.75; Ga 44: -1.40 -2.47 -0.95; O 100: 0.93 0.39 -2.90; O 125: 1.14 -0.08 2.92; O 123: -1.11 2.87 -1.13; Zn 64: -3.20 -0.77 0.07; O 144: -0.65 2.48 2.08; Zn 54: 2.72 0.66 2.00; O 137: 0.92 -2.85 1.70; O 153: -0.55 -2.38 -2.55; Ga 16: 2.52 -2.48 0.90; O 97: -2.21 -0.26 2.91; O 161: -3.50 1.07 -0.61; Ga 29: -2.56 2.00 -1.89; Ga 35: 0.45 -1.24 -3.57; O 106: 3.56 1.35 0.23; O 158: 1.20 3.64 -0.08; O 134: -1.83 1.12 -3.28", "O": "atom 86", "is": "a hydroxyl's O", "neighbours_(and_how_many_O_each_metal_has)": "Ga at 1.88 Å (4 O), In at 2.14 Å (5 O); H at 1.007 Å", "from_the_defect_Å": 1.01, "in_the_perfect_film": "Ga at 1.82 Å (4 O), Zn at 2.04 Å (4 O), In at 2.07 Å (5 O)", "moved_from_there_Å": 0.39, "initial-state_shift_in_r²SCAN_eV": 0.74, "of_which_the_change_from_the_perfect_film_eV": 1.2, "absorption_in_the_perfect_film": {"cross-section_in_Mb_at_every_0.5_eV_from_528_eV": {"r²SCAN, whole hole": "0.00 0.00 0.00 0.00 0.01 0.04 0.11 0.20 0.38 0.64 0.80 0.80 0.76 0.71 0.70 0.71 0.71 0.75 0.81 0.79 0.74 0.67 0.68 0.74 0.73 0.61 0.54 0.47 0.40 0.36 0.36 0.34 0.30 0.29 0.32 0.37 0.41 0.42 0.40 0.38 0.38", "r²SCAN, half a hole": "0.00 0.00 0.00 0.00 0.02 0.06 0.13 0.23 0.41 0.61 0.71 0.75 0.80 0.74 0.67 0.68 0.78 0.89 0.94 0.93 0.86 0.83 0.90 0.99 0.92 0.82 0.71 0.58 0.50 0.49 0.47 0.41 0.37 0.37 0.40 0.44 0.47 0.47 0.46 0.46 0.43", "LAK, whole hole": "0.00 0.00 0.00 0.00 0.01 0.05 0.12 0.22 0.41 0.67 0.78 0.74 0.69 0.66 0.69 0.70 0.70 0.77 0.85 0.79 0.71 0.65 0.65 0.69 0.67 0.57 0.52 0.46 0.37 0.35 0.35 0.33 0.30 0.30 0.34 0.39 0.40 0.40 0.38 0.37 0.37"}, "peaks_in_eV_(and_Mb)": {"r²SCAN, whole hole": "533.2 (0.81), 537.1 (0.82), 539.7 (0.75), 546.4 (0.42)", "r²SCAN, half a hole": "534.0 (0.80), 537.1 (0.94), 539.5 (0.99), 546.1 (0.48)", "LAK, whole hole": "533.0 (0.78), 537.0 (0.85), 539.6 (0.70), 546.1 (0.40)"}, "edge_eV": {"r²SCAN, whole hole": 531.67, "r²SCAN, half a hole": 531.57, "LAK, whole hole": 531.6}, "mean_energy_eV": {"r²SCAN, whole hole": 538.6, "r²SCAN, half a hole": 538.91, "LAK, whole hole": 538.56}}, "absorption_with_the_defect": {"cross-section_in_Mb_at_every_0.5_eV_from_528_eV": {"r²SCAN, whole hole": "0.00 0.00 0.00 0.00 0.00 0.00 0.00 0.00 0.01 0.04 0.11 0.27 0.54 0.69 0.65 0.61 0.66 0.76 0.81 0.94 0.95 0.92 1.15 1.50 1.39 0.97 0.76 0.72 0.68 0.59 0.53 0.46 0.40 0.35 0.34 0.32 0.32 0.33 0.34 0.35 0.38", "r²SCAN, half a hole": "0.00 0.00 0.00 0.00 0.00 0.00 0.00 0.01 0.03 0.07 0.15 0.30 0.47 0.53 0.55 0.60 0.64 0.65 0.66 0.69 0.70 0.70 0.76 1.03 1.38 1.47 1.29 1.19 1.16 1.03 0.84 0.70 0.61 0.55 0.50 0.45 0.43 0.41 0.42 0.47 0.48", "LAK, whole hole": "0.00 0.00 0.00 0.00 0.00 0.00 0.00 0.00 0.01 0.04 0.10 0.26 0.53 0.69 0.65 0.61 0.67 0.78 0.84 0.93 0.91 0.91 1.15 1.43 1.30 0.94 0.74 0.69 0.67 0.60 0.54 0.47 0.40 0.35 0.33 0.32 0.32 0.34 0.35 0.35 0.37"}, "peaks_in_eV_(and_Mb)": {"r²SCAN, whole hole": "534.5 (0.69), 537.7 (0.97), 539.6 (1.54)", "r²SCAN, half a hole": "540.3 (1.48)", "LAK, whole hole": "534.5 (0.69), 537.6 (0.94), 539.6 (1.45)"}, "edge_eV": {"r²SCAN, whole hole": 533.45, "r²SCAN, half a hole": 533.36, "LAK, whole hole": 533.48}, "mean_energy_eV": {"r²SCAN, whole hole": 539.72, "r²SCAN, half a hole": 540.47, "LAK, whole hole": 539.73}}, "change_from_the_perfect_film_eV": {"edge": {"r²SCAN, whole hole": 1.78, "r²SCAN, half a hole": 1.8, "LAK, whole hole": 1.88}, "mean energy": {"r²SCAN, whole hole": 1.13, "r²SCAN, half a hole": 1.57, "LAK, whole hole": 1.17}}, "run_times": ["r²SCAN ground state, with core levels and field gradients, in VASP, 2 runs (168 to 169 atoms): 759 to 778 s each on 16 vCPUs (AMD EPYC, Intel Xeon).", "r²SCAN single point with a core hole, and its absorption at that density, in VASP, 2 runs (168 to 169 atoms): 2,051 to 2,180 s each on 16 vCPUs (AMD EPYC, Intel Xeon).", "r²SCAN single point with half a core hole, and its absorption at that density, in VASP, 2 runs (168 to 169 atoms): 2,845 to 4,118 s each on 16 vCPUs (AMD EPYC, Intel Xeon).", "LAK single point with a core hole, and its absorption at that density, in VASP, 2 runs (168 to 169 atoms): 2,163 to 2,334 s each on 16 vCPUs (AMD EPYC, Intel Xeon).", "LAK ground state, with core levels and field gradients, in VASP, 2 runs (168 to 169 atoms): 734 to 831 s each on 16 vCPUs (AMD EPYC)."]}